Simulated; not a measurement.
{"formula": "InSe3", "space_group": "P1", "property": "effective masses", "method": {"name": "r²SCAN+rVV10 without spin–orbit coupling or phonons, as the bare bands' conductivity masses, averaged over each edge's carriers at 300 K", "program": "The DFT code and BoltzTraP2 26.3.1", "known_error": "In our tests against HSE06 with spin–orbit coupling, r²SCAN's mean masses were 8% off for the electrons of 12 semiconductors and 13% off for the holes of nine, which were mostly too light."}, "notes": ["A carrier's mass is the harmonic mean over directions.", "The distance to the next band is the least at one k-point, among the states within 0.1 eV of the edge.", "Spin–orbit coupling on its heavy atoms can change the masses markedly.", "Coordinates of k are in the reciprocal axes of the conventional cell."], "caution": "The crystal's structure or ground state is in some doubt; see the notes after the results.", "values": {"electron_mass_mₑ": 0.54, "electron_masses_by_direction_mₑ": {"at 25° from a": 0.24, "at 16° from [1−1−1]": 1.0, "at 11° from [01−1]": 2.7}, "electron_mass_within_layers_mₑ": 0.49, "electron_density_of_states_mass_mₑ": 1.0, "effective_density_of_conduction_states_at_300_K_per_cm3": 2.7e+19, "conduction_bottom_at": "zone-boundary point k = (0, 0, 0.5)", "distance_to_the_next_conduction_band_eV": 0.6, "hole_mass_mₑ": 1.8, "hole_masses_by_direction_mₑ": {"at 11° from a": 0.81, "at 17° from [10−1]": 4.2, "at 14° from the normal to the ac plane": 5.9}, "hole_mass_within_layers_mₑ": 1.4, "hole_density_of_states_mass_mₑ": 3.3, "effective_density_of_valence_states_at_300_K_per_cm3": 1.5e+20, "valence_top_at": "near k = (0.03, −0.11, 0.33)", "distance_to_the_next_valence_band_eV": 0.65}, "structure": {"cell": {"a": 4.102, "b": 7.622, "c": 8.078, "alpha": 67.22, "beta": 84, "gamma": 81}, "sites": [["In", "1a", 0, 0, 0], ["In", "1a", 0.4339, 0.4613, 0.7293], ["Se", "1a", 0.2597, 0.8247, 0.5396], ["Se", "1a", 0.4144, 0.5359, 0.2465], ["Se", "1a", 0.4706, 0.2672, 0.5252], ["Se", "1a", 0.5559, 0.9015, 0.8641], ["Se", "1a", 0.9059, 0.3609, 0.9621], ["Se", "1a", 0.9793, 0.7258, 0.347]], "relaxed_in": "r²SCAN+rVV10", "starting_structure": "a calculated one from the Alexandria database"}, "ground_state": {"method": "r²SCAN+rVV10", "program": "dft", "energy_above_hull_meV_per_atom": 85, "magnetic_order": "none"}, "notes_on_the_results": {"notes": ["The remaining notes are on the crystal's structure and ground state.", "Another structure of this formula, one from Alexandria in space group P1 too but with its atoms arranged differently, lies 22 meV per atom below the crystal.", "At its size, the gap in r²SCAN+rVV10 is typically 20 to 40% too narrow, by our tests, and can be under half the real one."]}, "run_times": {"this_property": ["r²SCAN+rVV10 single point with band energies, 5 runs (8 atoms, 96 k-points): from 16 s (bands at 121 k-points) to 25 s (bands at 269 k-points) on 16 vCPUs (AMD EPYC), summing to 1.8 min.", "r²SCAN+rVV10 single point with band energies (8 atoms, 96 k-points, bands at 1 k-point): 27 s on 4 vCPUs (AMD EPYC).", "BoltzTraP2, band interpolation and Boltzmann transport (8 atoms, 2 bands, 637 irreducible k-points): 9 s on 4 vCPUs (AMD EPYC).", "Together these used 31 vCPU-minutes."]}}